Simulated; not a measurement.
{"formula": "Ba(BF4)F", "space_group": "Pmn2_1", "property": "second-order optical susceptibility", "method": {"name": "r²SCAN perturbation theory to third order, for the electrons at low frequency with the ions held", "program": "Our DFT code, with our own scripts for the figures over directions", "known_error": "In our tests on 17 crystals with gaps over 1.5 eV in r²SCAN, a main entry was typically 15% from the one measured with infrared light and at worst 3 times it, in NaNO₂, and small entries were far rougher."}, "notes": ["The response has local fields but no excitons, and keeps r²SCAN's own gap, which is about 8.7 eV on its k-mesh, though a mesh can miss the band edges.", "d is half of χ⁽²⁾, in Voigt's notation with x, y and z along a, b and c. Symmetry, and Kleinman's at low frequency, gives the entries that aren't listed, and all change sign in the inverted crystal.", "A powder's d is Kurtz and Perry's root mean square over orientations, which ignores phase matching. The largest d is a size, without its sign.", "Miller's ratio is the powder's d over the cube of the mean linear susceptibility.", "The remaining notes are on the crystal's structure and ground state.", "The gap of a halide in r²SCAN is typically 25 to 35% too narrow, by our tests."], "values": {"powder_d_pm_per_V": 0.13, "largest_d_with_pump_and_harmonic_polarised_alike_pm_per_V": 0.27, "light_polarised_for_that_d": "along c", "d_pm_per_V": {"d33": 0.27, "d31": -0.15, "d32": -0.05}, "refractive_indices_for_light_polarised": {"along a": 1.468, "along b": 1.454, "along c": 1.47}, "miller_ratio_pm_per_V": 0.089}, "structure": {"cell": {"a": 4.984, "b": 8.501, "c": 4.483}, "sites": [["Ba", "2a", 0, 0.1609, 0], ["B", "2a", 0, 0.6393, 0.095], ["F", "2a", 0, 0.4857, -0.0013], ["F", "2a", 0, 0.6511, 0.4054], ["F", "2a", 0, 0.9826, 0.4974], ["F", "4b", 0.2286, 0.7204, 0.9887]], "relaxed_in": "r²SCAN", "starting_structure": "a calculated one, made by putting other elements into a structure from the Materials Project or the Crystallography Open Database and relaxing it with the learned potential PET-OMat"}, "ground_state": {"method": "r²SCAN", "program": "our DFT code", "energy_above_hull_meV_per_atom": 0, "magnetic_order": "none"}, "notes_on_the_results": {"notes": ["The remaining notes are on the crystal's structure and ground state.", "An estimate puts this formula's other structure higher. It rests on a stored DFT result in VASP's r²SCAN, shifted by a fit to the scale of our DFT code's r²SCAN. Only the shift depends on a structure that a learned potential relaxed."]}, "run_times": {"this_property": ["Our DFT code, r²SCAN DFPT Raman tensors and χ⁽²⁾ with their ground state (14 atoms, 32 k-points, further k-points of its own for the field's response): 22 s on 16 vCPUs (AMD EPYC)."]}}